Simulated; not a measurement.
{"formula": "Hf3ZrS8", "space_group": "R-3m", "property": "point defect", "of": {"defect": "S vacancy", "site": ["S", "18h", 0.1653, 0.8347, 0.0868]}, "method": {"name": "HSE06 supercell at one k-point, with the atoms held where r²SCAN+rVV10 left them after a search in PBEsol, and corrected for its size", "program": "VASP 6.6.1, with our DFT code for the band gap and the permittivities, and pydefect 0.10.1 for the correction", "known_error": "Seven anion vacancies' levels were 0.5 eV from measured ones on average."}, "notes": ["A shallow level's depth isn't the hybrid's own, since the model takes its mass and permittivity from the study in r²SCAN.", "The remaining notes are on the crystal's structure and ground state.", "The gap in r²SCAN+rVV10 is typically 20 to 30% too narrow, by our tests."], "caution": "Some of these results are doubtful; see the notes after them.", "structure": {"cell": {"a": 7.289, "c": 18.011}, "sites": [["Hf", "9d", 0.5, 0, 0.5], ["Zr", "3b", 0, 0, 0.5], ["S", "6c", 0, 0, 0.2463], ["S", "18h", 0.1653, 0.8347, 0.0868]], "relaxed_in": "r²SCAN+rVV10", "starting_structure": "a calculated one from the Alexandria database"}, "values": {"host_band_gap_eV": 1.7, "stable_charges": [2, 1, 0], "further_charges_may_be_stable": true, "transition_levels": [{"charges": "+2/+1", "above_valence_band_eV": 1.62, "below_conduction_band_eV": 0.09, "kind": "shallow donor"}, {"charges": "+1/0", "above_valence_band_eV": 1.68, "below_conduction_band_eV": 0.02, "kind": "shallow donor"}]}, "ground_state": {"method": "r²SCAN+rVV10", "program": "our DFT code", "energy_above_hull_meV_per_atom": 8, "magnetic_order": "none"}, "notes_on_the_results": {"notes": ["Charges from +2 to 0 were calculated, in a supercell of 48 atoms whose images lie 10.3 Å apart. There, at one mean-value k-point, away from Γ, VASP relaxed six defect structures with PBEsol, and then, with r²SCAN+rVV10, the best at each charge that the defect held. A relaxation stops, often at its first step in the second functional, once it is predicted to gain under 4 meV more in the first or 8 meV in the second, and that gain is counted. One that runs out of steps may have up to 50 meV left. The size correction (after Kumagai and Oba) uses a static permittivity of 5 to 38 by axis. Of two sites it is on the one that is lowest at a charge of +2, by 0.00 eV in PBEsol. Its other charges were started only there, and on another site its levels may differ.", "VASP then ran HSE06 on two of the defect's structures and on the perfect cell, with the atoms held. Those are the states that were stable in r²SCAN or might become so, and the hybrid hasn't tested any other charge. The valence-band top is the perfect cell's highest level, moved by r²SCAN's step from its k-point to the true top, and the gap of 1.7 eV is HSE06's by our DFT code. These values leave out spin–orbit coupling, which hardly changes the ground state's gap.", "As the Fermi level rises through the gap, the defect's charge goes from +2 to +1, then 0. (+2/+1) is shallow: no deeper state of its electron was found, and a hydrogen-like model with a calculated band mass of 0.6 free-electron masses binds it by roughly 0.086 eV. (+1/0) is shallow: no deeper state of its electron was found, and a hydrogen-like model with a calculated band mass of 0.6 free-electron masses binds it by roughly 0.022 eV. No negative state was found to be stable in the gap.", "Counting from the valence-band top, the study from r²SCAN+rVV10's energies, in the same gap, has (+2/+1) shallow, about 0.086 eV from the conduction-band bottom by a hydrogen-like model; (+1/0) shallow, about 0.022 eV from the conduction-band bottom by a hydrogen-like model.", "At a charge of +2, its 2 nearest Hf (at first 2.54 Å away) move about 0.35 Å outwards, and its nearest Zr (at first 2.56 Å away) moves about 0.35 Å outwards.", "In HSE06 some of the charge is in a band at a charge of +1, so that state is left out.", "No run was made at a negative charge, since the search stops where PBEsol shows no level of the defect's own for more electrons, so such a state isn't ruled out.", "These further numbers aren't settled. A state at a charge of +1 isn't counted, since some of the charge is in a band. If it is counted, then by HSE06's own states, at +2 and +1, (+2/+1) lies 0.02 eV below the conduction-band bottom. The energy of so spread an electron depends on the cell. At its one k-point, the perfect crystal's lowest empty level lies 0.35 eV above the conduction-band bottom, and the electron gains up to 0.12 eV by exchange with itself."]}, "run_times": {"this_property": ["Our DFT code, r²SCAN single point, 2 runs (12 atoms): 9 s (50 k-points) and 12 s (5×5×5 k-mesh) on 4 vCPUs (AMD EPYC).", "Our DFT code, r²SCAN single point with band energies, 2 runs (12 atoms, 50 k-points): 11 s (bands at 11 k-points) and 16 s (bands at 33 k-points) on 4 vCPUs (AMD EPYC).", "Our DFT code, HSE06 single point with band energies (12 atoms, 4×4×4 k-mesh, bands at 1 k-point): 67 s on 16 vCPUs (AMD EPYC).", "Our DFT code, r²SCAN single point with band energies (12 atoms, 4×4×4 k-mesh, bands at 4 k-points): 7 s on 4 vCPUs (AMD EPYC).", "Our DFT code, r²SCAN DFPT Γ-point phonons, permittivity and Born charges with their ground state (12 atoms, 108 k-points, 6×6×6 k-mesh for the density and further k-points of its own for the field's response): 78 s on 16 vCPUs (AMD EPYC).", "pydefect, finite-size charge corrections, 7 runs: 2 to 3 s each on 4 vCPUs, summing to 16 s.", "Its runs, timed or not, include those on the perfect crystal, and the semilocal search for the defect's structures."]}}